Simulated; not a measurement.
{"formula": "La8CoRu2", "space_group": "C2/m", "property": "electric field gradients and quadrupole couplings", "method": {"name": "r²SCAN", "program": "our DFT code", "known_error": "In our tests on 74 crystals, 83 quadrupole couplings of various elements lay typically 10% from the measured ones, and within 25% four times in five, though small ones can be far off."}, "notes": ["The gradients are for atoms at rest. Vzz is the tensor's principal value of largest size. A coupling is the size of eQVzz/h, for the isotope's tabulated quadrupole moment Q (Stone, IAEA, INDC(NDS)-0833, 2021). A site's number counts its element's sites in the structure's order.", "At La1, La2, La3 and Ru, a coarser mesh of k-points may change the gradient by up to a quarter, or by 0.04 × 10²¹ V/m² where it is small.", "The remaining notes are on the crystal's structure and ground state.", "r²SCAN puts the magnetic metals Cr, Fe and Co too low in energy beside many of their compounds, so one that has been made can seem unstable, most of all where that element is among its competing phases."], "caution": "Some of these results are doubtful; see the notes after them.", "values": {"sites": {"La1": {"Vzz_1e21_V_per_m2": 16.9, "asymmetry": 0.52, "isotope": "139La", "quadrupole_coupling_size_MHz": 84.4, "highest_NQR_line_MHz": 17.6}, "La2": {"Vzz_1e21_V_per_m2": -5.6, "asymmetry": 0.87, "isotope": "139La", "quadrupole_coupling_size_MHz": 27.9, "highest_NQR_line_MHz": 5.49}, "La3": {"Vzz_1e21_V_per_m2": 7.29, "asymmetry": 0.94, "isotope": "139La", "quadrupole_coupling_size_MHz": 36.3, "highest_NQR_line_MHz": 7.04}, "Co": {"Vzz_1e21_V_per_m2": 4.62, "asymmetry": 0.55, "Vzz_axis": "towards a neighbouring La", "isotope": "59Co", "quadrupole_coupling_size_MHz": 46.9, "highest_NQR_line_MHz": 9.73}, "Ru": {"Vzz_1e21_V_per_m2": -13.0, "asymmetry": 0.08, "isotope": "101Ru", "quadrupole_coupling_size_MHz": 145, "highest_NQR_line_MHz": 43.4}}}, "structure": {"cell": {"a": 12.451, "b": 8.829, "c": 6.562, "beta": 102.94}, "sites": [["La", "4i", 0.155, 0, 0.7949], ["La", "4i", 0.4109, 0, 0.2291], ["La", "8j", 0.1282, 0.2068, 0.2876], ["Co", "2a", 0, 0, 0], ["Ru", "4i", 0.3183, 0, 0.6073]], "relaxed_in": "r²SCAN", "starting_structure": "a calculated one from the Alexandria database"}, "ground_state": {"method": "r²SCAN", "program": "our DFT code", "energy_above_hull_meV_per_atom": 71, "magnetic_order": "none"}, "repeats": [{"of": "a calculation of field gradients", "report": ["Electric field gradients at Co, by VASP in r²SCAN, for the crystal at rest. Vzz is the tensor's principal value of largest size, in 10²¹ V/m², and η its asymmetry. C_Q is the size of eQVzz/h, for ⁵⁹Co, which has spin 7/2 and Q = +420 mb. Every atom is held where it was in our DFT code's calculation of the field gradients.", "Co: Vzz = +4.51 towards a neighbouring La and η = 0.51, so ⁵⁹Co has C_Q = 45.8 MHz and its highest NQR line at 9.56 MHz.", "Vzz at other sites: La1 +18.5, La2 −5.29 (with η = 0.82, so of unsure sign), La3 +8.23, Ru −13.4.", "In our tests in r²SCAN, gradients of over 10²¹ V/m² differed between the two codes by 2.5% in the median, and by 14% or more at one site in ten.", "The number of sites follows from the structure, which the repeat holds, so it isn't checked."]}], "notes_on_the_results": {"notes": ["By Löwdin's projections, Co's d orbitals hold 8.01 electrons, and dxy + dx²−y² − (dxz + dyz)/2 − dz² is +0.06, with z along the axis of Vzz. These counts move charge from anions to cations, so they compare only between sites with like neighbours, and to about 0.03 electron. A positive imbalance makes Vzz more positive, but uneven p orbitals, which aren't counted, often outweigh it.", "Where the asymmetry is near 1, Vzz's sign and axis say little."]}, "run_times": {"this_property": ["Our DFT code, r²SCAN single point with electric field gradients, 2 runs (11 atoms): 23 s (288 k-points) and 39 s (576 k-points) on 16 vCPUs (AMD EPYC).", "Our DFT code, r²SCAN single point (11 atoms, 288 k-points): 29 s on 16 vCPUs (AMD EPYC).", "Together these used 24 vCPU-minutes."]}}